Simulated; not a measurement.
{"reaction": "ScCp2(NEtMe) → ScCp2 + NEtMe", "what": "Loss of NEtMe from bis(cyclopentadienyl)(ethylmethylamido)scandium as a radical, in the gas", "ligands": {"Cp": "cyclopentadienyl", "NEtMe": "ethylmethylamido"}, "about": "Each species is calculated as one uncharged molecule in vacuum, in its lowest form found, whatever its form in a real solid, liquid or vapour. Molecules are chosen to fill series, and some have never been made.", "series": ["Loss of NEtMe from MCp2(NEtMe) as a radical, in the gas", "Loss of X from ScCp2X as a radical, in the gas", "Loss of NEtMe from Sc(NEtMe)Z2 as a radical, in the gas"], "method": {"program": "The DFT code, in Gaussian basis sets, with all electrons and scalar relativity (X2C).", "structures": "Shapes, conformers and spins were searched with the learned potential OrbMol-v2. The lowest few of each spin were then relaxed in PBE0-D3(BJ), which also gave the harmonic vibrations. That used x2c-TZVPPall on C and H, and the energies' basis on other atoms.", "energies": "Single points on those structures, each with a search for lower electronic states, in x2c-TZVPPall (quadruple zeta from K on) with added diffuse functions, and with no counterpoise correction. Open shells are unrestricted, and so is a singlet where that lowers it. Each species has the spin that is lowest in ωB97M-V, which is the main method. ωB97M(2) is a double hybrid. Its second-order term can fail badly for a partly filled d shell, above all in the first row.", "CCSD(T)": "On restricted Hartree–Fock orbitals, in x2c-TZVPPall, plus MP2's change on going to x2c-QZVPPall with added diffuse functions. Hf to Hg instead have cc-pwCVTZ-PP and cc-pwCVQZ-PP, with core potentials. The valence is correlated, with any shells just under it, and the rest is frozen. It isn't extrapolated to a complete basis.", "thermal_terms": "An ideal gas at 1 bar, of rigid rotors with PBE0-D3(BJ)'s unscaled harmonic vibrations. The entropy of modes under about 100 cm⁻¹ is damped by Grimme's formula. Only one conformer counts, so entropies and free energies of floppy molecules are rough. All the methods share these terms, and the spin–orbit shift.", "charges_and_bond_orders": "Intrinsic charges and spin populations come from the DFT code's own form of intrinsic atomic orbitals, and bond orders are Wiberg–Mayer indices in similar orbitals.", "spin_orbit_coupling": "Only degenerate radicals' first-order lowering is counted, from their PBE0 orbitals, or for a free atom from the DFT code's built-in PBE atom."}, "check_against_measurements": "This reaction counts as unchecked, as the check had too few cases like it. On 30 measured transition metals' bond enthalpies (nearly all to F, Cl or methyl, and none of them to Zr or Hf), ωB97M-V is off by a mean of 18 kJ/mol (4.8%), and passes the marks that were set beforehand.", "check_of_the_search": "Of 139 random reactions that were searched again, with 2.5 times the effort and other random starts, 0 of 263 species and 2 of 32 saddles came out over 4 kJ/mol lower. The largest fall in a barrier was 41 kJ/mol (13%). The reaction enthalpies moved by a mean of 0.1 kJ/mol (0.04%). That leaves out 1 whose repeat hadn't ended.", "doubts": ["Some of these results are doubtful; see the notes after them."], "products_less_reactants": {"enthalpy_at_298_K_kJ_per_mol": {"ωB97M-V": 306.0, "PBE0-D3(BJ)": 294.5, "r²SCAN-D4": 295.9, "ωB97M(2)": 327.9, "CCSD(T)": 334.4}, "agreement": "The 5 values agree on its sign. They span 40 kJ/mol, or 13% of ωB97M-V's.", "its_parts_kJ_per_mol": {"ωB97M-V electronic energy": 322.1, "spin–orbit shift": -0.6, "PBE0-D3(BJ) zero-point energy": -20.1, "heating to 298 K": 4.6}, "PBE0-D3(BJ)_entropy_at_298_K_J_per_mol_K": 219, "ωB97M-V_Gibbs_energy_at_1_bar_kJ_per_mol": {"298 K": 241, "500 K": 197, "700 K": 156}, "D3(BJ)_dispersion's_part_of_PBE0's_value_kJ_per_mol": 28.8}, "the_broken_bond_in_PBE0-D3(BJ)": {"ligand": "NEtMe", "distances_Å": {"Sc–N": 2.041}, "bond_order": 0.89, "relaxed_force_constant_N_per_m": 217, "ligand's_intrinsic_charge_e": -0.39, "ligand's_Bader_charge_e": -0.63, "electronic_energy_to_part_the_unrelaxed_fragments_kJ_per_mol": 348, "their_relaxation_afterwards_kJ_per_mol": {"the rest": -27, "the ligand": -11}}, "ceilings_on_the_rate": {"method": "A rough ceiling, as no path was searched: the equilibrium constant, times the rate at which the two products would rejoin if every collision of hard spheres 5 Å across did so, and at most kT/h. A barrier to rejoining, a change of spin or the need to line up makes the real rate lower, perhaps by powers of ten. It's the forward rate alone, in the high-pressure limit, so a small molecule at a reactor's pressure can be far slower, and a surface far faster. The rates aren't checked against measurements, and an error of 10 kJ/mol changes one 8-fold at 300 °C. The methods share their entropies, whose error can be tenfold too, and isn't in the spread.", "200 °C": {"log10_of_the_rate_per_s": {"ωB97M-V": -12.7, "PBE0-D3(BJ)": -11.4, "r²SCAN-D4": -11.6, "ωB97M(2)": -15.1, "CCSD(T)": -15.8}, "spread_across_methods_in_powers_of_ten": 4.4, "in_ωB97M-V": {"set_by": "the products' parting", "ΔH_kJ_per_mol": 305, "log10_of_the_prefactor_of_exp(−ΔH/RT)_per_s": 21.0}}, "300 °C": {"log10_of_the_rate_per_s": {"ωB97M-V": -6.9, "PBE0-D3(BJ)": -5.8, "r²SCAN-D4": -6.0, "ωB97M(2)": -8.9, "CCSD(T)": -9.5}, "spread_across_methods_in_powers_of_ten": 3.6, "in_ωB97M-V": {"set_by": "the products' parting", "ΔH_kJ_per_mol": 304, "log10_of_the_prefactor_of_exp(−ΔH/RT)_per_s": 20.9}}, "400 °C": {"log10_of_the_rate_per_s": {"ωB97M-V": -2.8, "PBE0-D3(BJ)": -1.9, "r²SCAN-D4": -2.0, "ωB97M(2)": -4.5, "CCSD(T)": -5.0}, "spread_across_methods_in_powers_of_ten": 3.1, "in_ωB97M-V": {"set_by": "the products' parting", "ΔH_kJ_per_mol": 304, "log10_of_the_prefactor_of_exp(−ΔH/RT)_per_s": 20.7}}}, "species": [{"species": "ScCp2(NEtMe)", "name": "bis(cyclopentadienyl)(ethylmethylamido)scandium", "formula": "C13H18NSc", "spin": "singlet", "starts_relaxed": {"by the learned potential": 32, "by DFT, until clearly higher": 2}, "in_PBE0-D3(BJ)": {"bonds_to_the_centre": [{"ligand": "Cp", "count": 2, "binds": "by 5 of its 5 possible donor atoms", "distances_Å": {"Sc–C": [2.474, 2.483, 2.484, 2.49, 2.507]}, "sum_of_those_bonds'_orders": 0.98, "ligand's_intrinsic_charge_e": -0.45}, {"ligand": "NEtMe", "count": 1, "distances_Å": {"Sc–N": 2.041}, "bond_order": 0.89, "relaxed_force_constant_N_per_m": 217, "ligand's_intrinsic_charge_e": -0.39}], "angles_degrees": {"Cp–Sc–Cp": [132], "Cp–Sc–N": [114]}, "centre's_charge_e": {"intrinsic": 1.3, "Bader": 1.86}, "dipole_moment_D": 0.53, "highest_filled_level_eV": -5.53, "orbital_gap_eV": 4.31, "zero_point_energy_kJ_per_mol": 732.8, "entropy_at_298_K_J_per_mol_K": 517, "strongest_harmonic_infrared_bands_[cm⁻¹,km/mol]": [[804, 262], [813, 83], [1021, 102], [1045, 67], [2962, 247]], "atoms_Å": "Sc 0.000 0.000 0.000; C 1.266 1.408 1.606; C 1.824 1.685 0.345; C 2.434 0.509 -0.131; C 2.281 -0.492 0.851; C 1.555 0.061 1.923; H 0.728 2.107 2.230; H 1.772 2.626 -0.180; H 2.947 0.396 -1.075; H 2.639 -1.506 0.779; H 1.275 -0.447 2.834; C -2.081 1.361 0.029; C -2.338 0.237 -0.785; C -1.518 0.330 -1.924; C -0.754 1.515 -1.816; C -1.117 2.157 -0.618; H -2.554 1.580 0.975; H -3.028 -0.560 -0.557; H -1.478 -0.373 -2.743; H -0.033 1.874 -2.536; H -0.708 3.082 -0.244; C -0.243 -3.484 -1.951; C -1.095 -2.789 -0.894; N -0.329 -2.013 0.065; C 0.268 -2.924 1.019; H 0.484 -4.164 -1.504; H 0.308 -2.746 -2.539; H -0.867 -4.067 -2.632; H -1.813 -2.151 -1.406; H -1.690 -3.551 -0.365; H 0.741 -2.395 1.844; H 1.031 -3.581 0.576; H -0.495 -3.583 1.458"}}, {"species": "ScCp2", "name": "bis(cyclopentadienyl)scandium", "formula": "C10H10Sc", "spin": "doublet", "⟨S²⟩_in_ωB97M-V": 0.751, "starts_relaxed": {"by the learned potential": 32, "by DFT, until clearly higher": 2}, "in_PBE0-D3(BJ)": {"bonds_to_the_centre": [{"ligand": "Cp", "count": 2, "binds": "by 5 of its 5 possible donor atoms", "distances_Å": {"Sc–C": [2.399, 2.401, 2.453, 2.457, 2.49]}, "sum_of_those_bonds'_orders": 1.05, "ligand's_intrinsic_charge_e": -0.58}], "angles_degrees": {"Cp–Sc–Cp": [179]}, "centre's_charge_e": {"intrinsic": 1.16, "Bader": 1.52}, "centre's_intrinsic_spin_population": 0.86, "dipole_moment_D": 0.36, "highest_filled_level_eV": -3.63, "orbital_gap_eV": 2.68, "zero_point_energy_kJ_per_mol": 435.0, "entropy_at_298_K_J_per_mol_K": 422, "strongest_harmonic_infrared_bands_[cm⁻¹,km/mol]": [[394, 21], [748, 80], [790, 176], [1004, 65], [1029, 53]], "atoms_Å": "Sc 0.000 0.000 0.000; C -1.691 0.811 1.496; C -2.271 -0.244 0.739; C -1.635 -1.451 1.122; C -0.672 -1.145 2.106; C -0.701 0.245 2.338; H -1.988 1.849 1.474; H -3.087 -0.151 0.038; H -1.858 -2.436 0.740; H -0.018 -1.855 2.593; H -0.088 0.781 3.047; C 0.988 1.532 -1.558; C 2.082 0.999 -0.831; C 2.183 -0.373 -1.136; C 1.160 -0.701 -2.049; C 0.415 0.475 -2.316; H 0.682 2.568 -1.576; H 2.735 1.550 -0.170; H 2.915 -1.058 -0.733; H 0.986 -1.676 -2.480; H -0.405 0.562 -3.012"}}, {"species": "NEtMe", "name": "ethylmethylaminyl radical", "formula": "C3H8N", "smiles": "CC[N]C", "spin": "doublet", "⟨S²⟩_in_ωB97M-V": 0.754}], "notes_on_the_results": {"doubts": ["ωB97M-V's reaction energy is 28 kJ/mol below CCSD(T)'s 351 (both electronic), so the main value is unsure."]}, "run_times": ["search over shapes, conformers and spins, with the learned potential OrbMol-v2, 3 runs (12 to 33 atoms): 22 to 163 s each on 4 vCPUs (AMD EPYC, Intel Xeon).", "PBE0-D3(BJ) relaxations and vibrations, in the DFT code (33 atoms): 555 s on 16 vCPUs (AMD EPYC).", "single points in four functionals, with PBE0's charges and bond orders, in the DFT code (33 atoms): 247 s on 16 vCPUs (AMD EPYC).", "PBE0-D3(BJ) relaxations and vibrations, in the DFT code (21 atoms): 555 s on 8 vCPUs (AMD EPYC).", "single points in four functionals, with PBE0's charges and bond orders, in the DFT code (21 atoms): 391 s on 8 vCPUs (AMD EPYC).", "PBE0-D3(BJ) relaxations and vibrations, in the DFT code (12 atoms): 32 s on 4 vCPUs (AMD EPYC).", "single points in four functionals, with PBE0's charges and bond orders, in the DFT code (12 atoms): 47 s on 4 vCPUs (AMD EPYC).", "CCSD(T) in a triple-zeta basis, and MP2 in a quadruple-zeta one, in the DFT code, 2 runs (21 to 33 atoms): 117 to 139 s each on one H200.", "CCSD(T) in a triple-zeta basis, and MP2 in a quadruple-zeta one, in the DFT code (12 atoms): 94 s on 8 vCPUs (AMD EPYC).", "PBE0-D3(BJ) single points of the two unrelaxed fragments, in the DFT code (21 atoms): 28 s on 8 vCPUs (AMD EPYC)."]}